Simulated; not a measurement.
{"formula": "Sr3InO", "space_group": "C2/m", "property": "relaxed structure and formation energy", "method": {"name": "r²SCAN+rVV10", "program": "dft"}, "notes": ["A learned potential took the relaxation's first steps, and DFT finished it. No distortion of lower symmetry was looked for, except any that an order of spins or orbitals brings, so the crystal may be unstable against one.", "The hull is built from a list of measured and predicted phases of these elements, in the same method. Most of those were relaxed by a learned potential and then loosely by DFT, which in a few left the potential's cell as it was.", "The states at the Fermi level are averaged over about 0.1 eV.", "A label such as Sr1 counts that element's sites, in the structure's order.", "The formation energy is relative to fcc Sr (ferromagnetic in r²SCAN+rVV10, unlike the real metal; the moments lower that metal by about 8 meV per Sr atom), fcc In and O₂ molecules."], "caution": "Some of these results are doubtful; see the notes after them.", "values": {"formation_energy_eV_per_atom": -1.367, "energy_above_hull_meV_per_atom": 127, "cohesive_energy_eV_per_atom": 3.63, "band_gap_eV": 0.0, "states_at_fermi_level_per_eV_per_atom": 0.32, "unenhanced_sommerfeld_coefficient_mJ_per_K2_per_mol_of_atoms": 0.76, "density_g_per_cm3": 4.05, "volume_Å3_per_atom": 32.26, "magnetic_order": "ferromagnetic", "kind_of_order_is_decided_in_this_method": false, "net_moment_μB_per_formula_unit": 0.52, "dimensions_of_bonding": 3, "is_polar": false, "nearest_neighbours_Å": {"Sr–O": 2.42, "In–In": 3.09, "Sr–In": 3.47}, "neighbours": {"Sr1": "2 O at 2.47 and 2.52 Å (87° apart), 2 In at 3.47 Å and 9 Sr at 3.58 to 4.39 Å", "Sr2": "5 In (2 at 3.48, 2 at 3.57 and 1 at 3.70 Å) and 6 Sr at 3.97 to 4.39 Å", "Sr3": "3 O (1 at 2.42 and 2 at 2.56 Å), 2 Sr at 3.38 Å and 1 In at 3.52 Å", "In": "1 In at 3.09 Å and 8 Sr at 3.47 to 3.70 Å", "O": "5 Sr at 2.42 to 2.56 Å [OSr₅ square pyramid]"}, "lowest_mixture_of_other_formulas": [{"formula": "Sr7In3O2", "space_group": "Cmmm", "share_of_atoms": 0.497, "formation_energy_eV_per_atom": -1.337, "structure_is_from": "Alexandria"}, {"formula": "Sr28In11", "space_group": "Imm2", "share_of_atoms": 0.269, "formation_energy_eV_per_atom": -0.388, "structure_is_from": "the Materials Project"}, {"formula": "SrO", "space_group": "Fm-3m", "share_of_atoms": 0.234, "formation_energy_eV_per_atom": -3.043, "structure_is_from": "the Materials Project"}], "energy_above_that_mixture_meV_per_atom": 115}, "structure": {"cell": {"a": 12.211, "b": 4.944, "c": 11.149, "beta": 106.55}, "sites": [["Sr", "4i", 0.0609, 0, 0.1678], ["Sr", "4i", 0.1648, 0, 0.594], ["Sr", "4i", 0.3425, 0, 0.0643], ["In", "4i", 0.475, 0, 0.6281], ["O", "4i", 0.1361, 0, 0.984]], "relaxed_in": "r²SCAN+rVV10", "before_relaxation": {"source": "a calculated one from the Alexandria database", "space_group": "C2/m", "cell": {"a": 12.546, "b": 4.881, "c": 11.375, "beta": 106.21}, "sites": [["Sr", "4i", 0.0626, 0, 0.1655], ["Sr", "4i", 0.1633, 0, 0.593], ["Sr", "4i", 0.3407, 0, 0.0701], ["In", "4i", 0.4684, 0, 0.6298], ["O", "4i", 0.1361, 0, 0.9857]]}}, "notes_on_the_results": {"notes": ["Through its 2 O, Sr1 shares an edge with 1 Sr, and corners with 6 Sr (Sr–O–Sr 90 to 161°). Through its 3 O, Sr3 shares edges with 2 Sr, and corners with 8 Sr (Sr–O–Sr 90 to 161°). That count leaves out In.", "The crystal lies 127 meV per atom above another structure of this formula, one from OQMD in space group Pm-3m. That structure has a formation energy of −1.494 eV per atom and 27.8 Å³ per atom, and is listed with 5 atoms in its primitive cell. On its own mesh of k-points, that structure's gap is zero in r²SCAN+rVV10 (a full calculation may find another magnetic order, and a gap that differs by about 1 eV).", "The magnetic order is undecided, since a rougher run with opposed spins, which are slight within the atomic spheres, ended near or below parallel spins and wasn't followed up. DFT often gives a metal weak moments that the real one lacks, so this one's may not be real."], "on_the_method": {"known_error": "On compounds with a large volume per atom in our tests, it missed measured formation enthalpies by 0.06 eV per atom and volumes by 1.7% on average. Its competing phases and elements may have used any of our builds. Put on one zero, their energies agreed within 0.13 meV per atom in nine of ten, but about one magnetic run in fifty ended in another state."}}, "run_times": {"relaxation_and_ground_state": ["The learned potential PET-MAD, first guess at the structure, which DFT may not use (10 atoms): 15 s on 4 vCPUs (AMD EPYC).", "r²SCAN+rVV10 single point, 2 runs (10 atoms): 20 s (98 k-points, light settings) and 28 s (30 k-points, spin-polarised) on 4 vCPUs (Intel Xeon).", "r²SCAN+rVV10 single point, 12 runs: from 7 s (10 atoms, 98 k-points, spin-polarised, light settings) to 76 s (20 atoms, 64 k-points, spin-polarised, light settings) on 16 vCPUs, summing to 5.1 min.", "r²SCAN+rVV10 relaxation, 2 runs (10 atoms, 120 k-points): 12 s (7 steps) and 28 s (spin-polarised, 5 steps) on 16 vCPUs (AMD EPYC).", "r²SCAN+rVV10 single point with band energies (10 atoms, 288 k-points, bands at 218 k-points, spin-polarised): 46 s on 16 vCPUs (AMD EPYC).", "Together these used 1.8 vCPU-hours."]}}